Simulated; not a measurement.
{"formula": "La2Zn2Al", "space_group": "Cmmm", "property": "optical response and colour of a metal", "method": {"name": "r²SCAN", "program": "dft", "known_error": "In our tests on 21 metals, its reflectance near 633 nm missed the measured one by 4 percentage points in the median, but by 19 to 28 in copper, TiN and AuAl₂, and in an earlier test by 38 in VN."}, "notes": ["The spectrum is that of independent particles, without local fields or spin–orbit coupling. The free electrons' damping isn't calculated, but taken as 0.1 eV. The transitions between bands are smeared by 0.1 eV, and their lifetimes, which would smooth peaks and dips, are left out.", "A reflectance is a flat surface's at normal incidence, and the colour is that of its mirror reflection in daylight. They and ε are means over polarisations. The film is free-standing and has that mean ε, and the sunlight is AM1.5G. The sphere is far smaller than the wavelength, and a value for a range is a mean over photon energy.", "r²SCAN misplaces the f levels of La, so the transitions from or to them are unreliable.", "The lowest plasmon is taken as the first energy at which ε₁ rises through zero with an ε₂ under 2, or under 5 if that zero is sharp. The strongest peak of energy loss can lie far higher. Over 8 eV ε₁ often grazes zero, so the plasmon can be many eV wide, and another zero could have counted. Its energy hasn't been tested against measurement."], "structure": {"cell": {"a": 4.559, "b": 13.854, "c": 3.87}, "sites": [["La", "4i", 0, 0.1163, 0], ["Zn", "4j", 0, 0.3, 0.5], ["Al", "2c", 0.5, 0, 0.5]], "relaxed_in": "r²SCAN", "starting_structure": "a guess, made by putting other elements into a known structure and scaling its cell"}, "values": {"unscreened_plasma_energy_of_free_electrons_eV": 3.99, "least_unscreened_plasma_energy_over_polarisations_eV": 3.58, "polarisation_of_plasmon_and_onset": "along c", "lowest_plasmon_eV": 12.29, "interband_onset_eV": null, "reflectance_percent": {"450 nm": 60, "550 nm": 60, "633 nm": 58, "650 nm": 59}, "permittivity_at_633_nm": {"ε1": -3.6, "ε2": 20}, "interband_ε2": {"0.5 eV": 46, "0.75 eV": 41, "1 eV": 33, "1.25 eV": 27, "1.5 eV": 27, "2 eV": 20, "3 eV": 9.1, "5 eV": 7.2}, "plasmonic_quality_−ε1/ε2_at_633_nm": 0.18, "colour_CIELAB": {"L*": 81, "a*": 1, "b*": 0, "C*": 1}, "sunlight_absorbed_by_an_opaque_piece_percent": 39, "daylight_through_a_10_nm_film_percent": 24, "width_of_hyperbolic_range_eV": 0.0, "absorption_of_a_small_sphere_in_water_um2_per_um3": {"400 to 700 nm": 19, "700 to 1350 nm": 5.2}, "mean_interband_ε2_from_800_to_2500_nm": 34}, "ground_state": {"method": "r²SCAN", "program": "dft", "energy_above_hull_meV_per_atom": 47, "magnetic_order": "none"}, "notes_on_the_results": {"notes": ["The free electrons' plasma energy is 3.99 eV (3.6 along a, 3.7 along b and 4.6 along c). The plasmon is given for light polarised along c, where the crystal conducts best. That polarisation's ε₁ first rises through zero at 1.36 eV, but with an ε₂ of 25 that is too damped to count as a plasmon. The lowest zero that is sharp, or has little loss, is the plasmon at 12.29 eV.", "For light polarised along c, the ε₂ of the transitions between bands is already over 1 at 0.3 eV, the lowest energy that is looked at, so no onset is given. A clear window, in which it stays under 1 just above the plasmon, is looked for only where the plasmon lies under 5 eV.", "At 633 nm, by axis, ε is −4.1 + 18i along a, 1.5 + 24i along b and −8.4 + 18i along c. Depending on the polarisation, it reflects 57% along a, 55% along b and 63% along c, a contrast of 8 points.", "The absorption of a small sphere of it in water has no strong, clear peak between 0.5 and 5 eV, but rises to 68 μm² per μm³ by 5 eV. The sphere's plasmon needs ε₁ near −3.5 and a small ε₂.", "From 3.67 eV to 4.76 eV, ε₁ is negative for one polarisation and positive for another, and that is the widest of several such stretches. But to count as hyperbolic it has to be larger in size than ε₂ in both, and no such range is 0.05 eV wide. Within that stretch it comes nearest at 4.28 eV, where ε is 0.97 + 7.3i along a, −2.9 + 7.7i along b and −0.84 + 6.4i along c.", "The remaining notes are on the crystal's structure and ground state.", "Another structure of this formula, one from Alexandria in space group C2/m, lies 19 meV per atom below the crystal."]}, "run_times": {"this_property": ["r²SCAN single point with independent-particle optics (5 atoms, 480 k-points, 120-point k-mesh for the optics, 85 bands, k·p interpolation between the k-points): 64 s on 4 vCPUs (Intel Xeon)."]}}